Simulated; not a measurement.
{"formula": "Sr2BiFeO6", "space_group": "I4/m", "property": "magnetic ordering temperature, exchange couplings and magnons", "method": {"name": "r²SCAN linear response, with a classical Monte Carlo", "program": "The DFT code and UppASD 6.0.2", "known_error": "On insulators it came within a fifth of the measured ordering temperature for 10 of 16 in our first test, but within a quarter for only 3 of 11 in a second, where it gave 0.5 to 5 times the measured one."}, "notes": ["These values belong to the calculated collinear order, which may well not be the real one, and another order would have others.", "The spins are turned slightly, with all the electrons free to relax, and the energy is mapped on E = −Σ J e·e over pairs of unit vectors, so a positive J favours parallel spins.", "The response is on a k-mesh of 108 points, with 212 empty bands and a smearing of 0.05 eV.", "The response leaves out the U with which the crystal was relaxed.", "The model leaves out anisotropy, which can hold a collinear order against a small gain.", "The Curie–Weiss temperature is much rougher than an ordering temperature, and can have the wrong sign where couplings compete.", "A coupling's neighbours are the number of such pairs that an atom of its first site has, on average.", "With the same couplings, quantum spins S would have mean-field and Curie–Weiss temperatures (S + 1)/S times as large as these classical ones.", "For Cr, Mn, Fe and Ni, r²SCAN's couplings are about 1.1 to 1.7 times too strong (judging by Alaei et al., arXiv:2504.15764). Classical spins order too low, which partly hides that in the temperature.", "The values leave out spin–orbit coupling.", "The remaining notes are on the crystal's structure and ground state.", "In our tests on oxides, the gap in r²SCAN with a U missed measured ones by 0.5 eV on average, and was about as often too wide as too narrow.", "r²SCAN+U can choose the wrong magnetic order, or give one to a crystal that really has none."], "caution": "Some of these results are doubtful; see the notes after them.", "structure": {"cell": {"a": 5.676, "c": 8.215}, "sites": [["Sr", "4d", 0, 0.5, 0.25], ["Bi", "2a", 0, 0, 0], ["Fe", "2b", 0, 0, 0.5], ["O", "4e", 0, 0, 0.255], ["O", "8h", 0.2039, 0.3076, 0]], "relaxed_in": "r²SCAN+U (U = 2.5 eV on Fe)", "starting_structure": "a calculated one from the Alexandria database"}, "values": {"neel_temperature_K": null, "mean_field_temperature_K": null, "curie_weiss_temperature_K": -510, "model_keeps_the_order": false, "magnon_bandwidth_meV": null, "mean_spins_with_what_they_induce_μB": {"Fe": 4.78}, "chief_couplings": [{"pair": "Fe–Fe", "distance_Å": 5.68, "neighbours": 4, "spins": "parallel", "J_meV": -15.4}, {"pair": "Fe–Fe", "distance_Å": 5.74, "neighbours": 8, "spins": "opposed", "J_meV": -12.0}, {"pair": "Fe–Fe", "distance_Å": 8.03, "neighbours": 4, "spins": "parallel", "J_meV": 3.8}, {"pair": "Fe–Fe", "distance_Å": 8.22, "neighbours": 2, "spins": "parallel", "J_meV": 5.0}]}, "ground_state": {"method": "r²SCAN+U", "program": "dft", "energy_above_hull_meV_per_atom": 6, "magnetic_order": "antiferromagnetic"}, "notes_on_the_results": {"notes": ["In this calculation it is an insulator.", "All of one atom's couplings add up to: Fe +57.4 meV. In such a sum each counts as positive where it favours this order. The model fades them out between 7 and 14 Å, and each sum is of the faded ones, though the chief couplings are given whole. In the model, parallel spins lie 95 meV per spin above this order, with the structure held.", "Cooled in UppASD, the model ends in another collinear order, 14 meV per spin below this order. That gain is 33.3% of the cooled state's energy. In that state the Fe–Fe pairs at 5.68 Å that are parallel in this order have a mean cosine of −1.00, and the Fe–Fe pairs at 5.74 Å that are opposed in this order have a mean cosine of 0.00.", "In a classical Monte Carlo (UppASD) the cooled state orders at 212 K, against 333 K in mean field. Since that state isn't the collinear order that was calculated, neither of its temperatures is given as a value. Couplings from small turns may not hold so far from the calculated order, so they suggest only that turning some spins would lower it.", "The remaining notes are on the crystal's structure and ground state.", "The crystal lies 6 meV per atom above another structure of this formula, one from Alexandria in space group P2_1/c.", "In rougher runs, whose k-points may differ, another magnetic order lies only 2.7 meV per Fe above the one that is given, and has a gap in r²SCAN+U that is about 0.4 eV wider."]}, "run_times": {"this_property": ["r²SCAN single point (20 atoms, 64 k-points, spin-polarised, light settings): 14 s on 4 vCPUs (AMD EPYC).", "r²SCAN single point with exchange couplings (20 atoms, 108 k-points, spin-polarised): 2.6 min on 16 vCPUs (AMD EPYC).", "UppASD, classical Heisenberg Monte Carlo temperature scan with the model's ground state (2 spins and 78 couplings per cell, supercells of some thousands of spins): 48 s on 16 vCPUs (AMD EPYC).", "Together these used 55 vCPU-minutes."]}}